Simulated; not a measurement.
{"formula": "MgCuGe", "space_group": "I4/mmm", "property": "relaxed structure and formation energy", "method": {"name": "r²SCAN", "program": "dft", "known_error": "On alloys and other crystals with few anions or none in our tests, it missed measured formation enthalpies by 0.05 eV per atom and volumes by 1.5% on average. Its competing phases and elements may have used any of our builds. Put on one zero, their energies agreed within 0.13 meV per atom in nine of ten, but about one magnetic run in fifty ended in another state."}, "notes": ["A learned potential took the relaxation's first steps, and DFT finished it. No distortion of lower symmetry was looked for, except any that an order of spins or orbitals brings, so the crystal may be unstable against one.", "The hull is built from a list of measured and predicted phases of these elements, in the same method. Most of those were relaxed by a learned potential and then loosely by DFT, which in a few left the potential's cell as it was.", "In our tests the cohesive energies of 22 transition metals missed by 0.4 eV per atom on average, and a compound carries its elements' errors in proportion.", "The states at the Fermi level are averaged over about 0.1 eV.", "The formation energy is relative to hcp Mg, fcc Cu and diamond Ge."], "structure": {"cell": {"a": 3.985, "c": 12.432}, "sites": [["Mg", "4e", 0, 0, 0.158], ["Cu", "4c", 0, 0.5, 0], ["Ge", "4e", 0, 0, 0.3781]], "relaxed_in": "r²SCAN", "before_relaxation": {"source": "a calculated one from the Alexandria database", "space_group": "I4/mmm", "cell": {"a": 4.03, "c": 12.542}, "sites": [["Mg", "4e", 0, 0, 0.1576], ["Cu", "4c", 0, 0.5, 0], ["Ge", "4e", 0, 0, 0.3771]]}}, "values": {"formation_energy_eV_per_atom": -0.164, "energy_above_hull_meV_per_atom": 35, "cohesive_energy_eV_per_atom": 3.33, "band_gap_eV": 0.0, "states_at_fermi_level_per_eV_per_atom": 0.24, "unenhanced_sommerfeld_coefficient_mJ_per_K2_per_mol_of_atoms": 0.56, "density_g_per_cm3": 5.4, "volume_Å3_per_atom": 16.45, "magnetic_order": "none", "dimensions_of_bonding": 3, "is_polar": false, "nearest_neighbours_Å": {"Cu–Ge": 2.5, "Mg–Ge": 2.74}, "neighbours": {"Mg": "5 Ge (1 at 2.74 and 4 at 2.85 Å) and 4 Cu at 2.80 Å", "Cu": "4 Ge at 2.50 Å, 4 Mg at 2.80 Å and 4 Cu at 2.82 Å", "Ge": "4 Cu at 2.50 Å and 5 Mg (1 at 2.74 and 4 at 2.85 Å)"}, "shortest_distances_of_other_pairs_Å": {"Ge–Ge": 3.03, "Mg–Mg": 3.63}, "lowest_mixture_of_other_formulas": [{"formula": "Mg2Cu3Ge", "space_group": "P6_3/mmc", "share_of_atoms": 0.667, "formation_energy_eV_per_atom": -0.211, "structure_is_from": "the Materials Project"}, {"formula": "Mg2Ge", "space_group": "Fm-3m", "share_of_atoms": 0.167, "formation_energy_eV_per_atom": -0.351, "structure_is_from": "the Materials Project"}, {"formula": "Ge", "share_of_atoms": 0.167}], "energy_above_that_mixture_meV_per_atom": 35}, "notes_on_the_results": {"notes": ["Another structure of this formula, one from Alexandria in space group P4/nmm, lies 28 meV per atom below the crystal. That structure has a formation energy of −0.192 eV per atom and 16.4 Å³ per atom, and is listed with 6 atoms in its primitive cell. On its own mesh of k-points, that structure's gap is zero in r²SCAN.", "No lower state came from starting with parallel spins."]}, "run_times": {"relaxation_and_ground_state": ["The learned potential PET-MAD, first guess at the structure, which DFT may not use (6 atoms): 10 s on 4 vCPUs (AMD EPYC).", "r²SCAN single point, 5 runs (6 atoms): from 6 s (100 k-points, spin-polarised) to 18 s (400 k-points, spin-polarised, light settings) on 4 vCPUs, summing to 49 s.", "r²SCAN relaxation (6 atoms, 400 k-points, 5 steps): 12 s on 4 vCPUs (Intel Xeon).", "r²SCAN single point with band energies (6 atoms, 512 k-points, bands at 210 k-points): 22 s on 4 vCPUs (AMD EPYC).", "Together these used 6.2 vCPU-minutes."]}}